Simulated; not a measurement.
{"fragment": "Ir(acac)(CO)2", "formula": "IrC7H7O4", "covered_by": "B*, 4 in the cell, or 2.2 a nm²", "abbreviations": {"acac": "acetylacetonate, C5H7O2"}, "face": "Ir(211)", "about": "Part of a network of reactions for the thermal atomic layer deposition of Ir on itself. The slab was cut from the crystal at rev-vdW-DF2's lattice (a = 3.859 Å), and is 8.5 Å thick, with its lowest 50% of atoms held. It has (111) terraces three atoms wide, between (100) steps. In rev-vdW-DF2's tests of this slab with Cl, CO and an adatom, a finer k-mesh than the energies' moved an energy of adsorption by up to 0.008 eV (0.4%), a wider cell (where the site was the same) by 0.009 eV (0.5%), and more held layers by 0.02 eV (1.2%), where the percentages are of those energies' mean size.", "method": "Plane-wave PAW DFT in our DFT code. rev-vdW-DF2 made the structures and vibrations, from starts that learned potentials proposed, and r²SCAN+rVV10, optB88-vdW and RPBE are single points on those structures. optB88-vdW is close kin to rev-vdW-DF2, so their agreement shows little. RPBE has no dispersion, so it binds large fragments too weakly, to the slab and to each other. A star marks what is adsorbed. Energies are electronic, with no zero-point energy unless they say so. PET-MAD ran with D3 dispersion. The slab is Ir120, with its lowest 60 atoms held, in a cell of 1.82 nm² by 25 Å, with a dipole correction. Its k-mesh is 2×2 shifted for structures and 2×2 shifted for energies, which are extrapolated from a Gaussian smearing of 0.2 eV. Each energy had a search for lower electronic states. rev-vdW-DF2's also tested for a magnet, and the other methods have spin only where it found one. In a bond or a structure the slab's atoms are marked (s) and the layer's (l), and z is from the slab's highest atom under the layer alone. Atoms count as bonded within 1.22 times the sum of their covalent radii plus 0.1 Å, and hollows of different stacking aren't told apart. Wavenumbers are with the slab held still, so by the reduced mass the stretch of a bond to one of its atoms is too low, by up to about half where that atom is much the lighter. The layer is held still too, so the stretch of a heavy atom's bond to one of its light atoms can be several times too low. The layer serves as the surface. Its atoms stay near their places in the lowest arrangement found in which all touch the slab, and none of the slab's moves by over about 1.8 Å. Each energy is taken against that layer alone. Whatever the equation names is added to the whole layer. Whether such a layer would form, or last at a process's temperature, isn't tested here.", "the_layer_alone_in_rev-vdW-DF2": {"copies_by_their_bonds": {"B to 4 Ir": 4}}, "known_errors": ["Against 9 binding energies of H, O and small molecules on Ru, Rh and Ir, derived from measurements, the mean absolute error was 0.33 eV (29% of the mean size) in rev-vdW-DF2, 0.49 (43%) in r²SCAN+rVV10, 0.33 (29%) in optB88-vdW and 0.29 (25%) in RPBE. In rev-vdW-DF2, all of them were too strong. RPBE's error is mostly that of NH₃ and two alkanes, which it binds too weakly or not at all. In rev-vdW-DF2, 7 differences between them of over 0.2 eV (0.61 on average) were 25% off, and 100% had the right sign. So rev-vdW-DF2 missed our pass mark (0.2 eV and 25%, with differences under 50% off and 85% right in sign). Trends between faces are barely tested. No measured case had a halogen, a precursor or a large ligand, or was on Mo or a compound.", "In all 26 whole reactions that were checked against tabulated enthalpies (of metal halides, carbonyls and RuO₄), all four methods put the way from the gaseous precursor to the film too far uphill, by a mean 1.6 to 1.9 eV a molecule (47% to 57% of the mean size). Their spread doesn't show this error, and how it's shared among the steps is unknown.", "That check is of clean faces. Among spectators only two values were checked, water's binding among O on Ru and CO's barrier to burning among O on Rh (with 0.44 of a layer, against the measured 0.5), and the mean absolute error was 0.18 eV (20% of the mean size) in rev-vdW-DF2, 0.33 (37%) in r²SCAN+rVV10, 0.18 (21%) in optB88-vdW and 0.27 (30%) in RPBE. These are too few for a pass.", "A lower arrangement may exist. A fragment that is no step's reactant has seldom had such a start.", "Of 161 random states and tops on covered faces, a search twice as long from another seed found one lower by over 0.1 eV for 29 (18%), by 1.12 eV at most, and only a higher one for 25. It found one for 1 of the 2 that had none.", "In 14 random cases with no spin in the narrower cells, VASP's r²SCAN+rVV10 gave the saddles' heights over their two ends within 0.008 eV of this program's on average (1.0% of their mean size), and 0.04 eV at worst."], "search": "The learned potential PET-MAD relaxed 112 starts, and then 96 changes to the lowest. The starts brought the free molecule down onto the layer, and as that could bond its centre to the surface, 72 more were docked. Another learned potential relaxed the lowest again, with more starts. DFT relaxed 4 of the proposed structures.", "reaction": "Ir(acac)(CO)2(g) → Ir(acac)(CO)2*", "its_energy_eV": {"covered": {"rev-vdW-DF2": -3.53, "r²SCAN+rVV10": -4.02, "optB88-vdW": -3.54, "RPBE": -1.83, "range": "2.19 eV, 68% of their mean size (0.49 eV without RPBE)", "signs": "agree"}, "clean": {"rev-vdW-DF2": -4.36, "r²SCAN+rVV10": -5.1, "optB88-vdW": -4.24, "RPBE": -1.97}}, "rise_from_the_clean_face_eV": {"rev-vdW-DF2": 0.83, "r²SCAN+rVV10": 1.08, "optB88-vdW": 0.7, "RPBE": 0.15, "range": "0.93 eV, 135% of their mean size (0.38 eV without RPBE)", "signs": "agree"}, "in_rev-vdW-DF2": {"bonded": "Ir to 1 B and 2 Ir; C to 1 Ir (×2)", "bonded_on_the_clean_face": "Ir to 5 Ir; C to 1 Ir (×3); O to 1 Ir", "bonds_to_the_slab_Å": {"Ir1–B(l)": [2.02], "Ir1–Ir(s)": [2.71, 2.71], "C16–Ir(s)": [1.95], "C18–Ir(s)": [1.95]}, "own_bonds_Å": {"C2–C6": 1.5, "Ir1–O7": 2.03, "C6–O7": 1.29, "C6–C8": 1.4, "C8–C10": 1.4, "C10–C11": 1.5, "Ir1–O15": 2.03, "C10–O15": 1.29, "Ir1–C16": 2.12, "C16–O17": 1.18, "Ir1–C18": 2.11, "C18–O19": 1.18}, "bader_charge_e": -0.32, "bader_charges_e": {"Ir1": 0.6, "C2": 0.02, "C6": 0.71, "O7": -1.05, "C8": -0.03, "C10": 0.72, "C11": 0.01, "O15": -1.05, "C16": 0.81, "O17": -1.07, "C18": 0.81, "O19": -1.07}, "work_function_eV": {"the_layer_alone": 5.61, "with_it": 5.24}, "wavenumbers_cm-1": "30 39 59 62 68 72 82 85 93 146 147 160 176 189 211 245 257 282 359 415 417 451 454 474 478 518 531 614 643 681 785 929 941 1000 1010 1012 1017 1178 1265 1341 1343 1357 1403 1411 1420 1429 1509 1517 1823 1844 2916 2926 2999 3001 3057 3058 3117", "structure_Å": "Ir1 0.00 0.00 2.01; C2 2.63 3.07 3.44; H3 2.64 3.64 2.50; H4 1.93 3.58 4.12; H5 3.64 3.08 3.87; C6 2.15 1.68 3.16; O7 0.91 1.64 2.79; C8 3.00 0.58 3.30; H9 4.02 0.78 3.61; C10 2.62 -0.76 3.16; C11 3.60 -1.86 3.44; H12 4.51 -1.50 3.93; H13 3.87 -2.33 2.48; H14 3.12 -2.64 4.05; O15 1.46 -1.18 2.79; C16 -1.78 1.16 2.06; O17 -2.37 1.47 3.03; C18 -1.19 -1.74 2.06; O19 -1.64 -2.26 3.02; Ir(s) -0.95 -1.70 0.12; Ir(s) -1.55 1.19 0.13; B(l) 0.39 0.08 0.03"}, "notes": ["Ir(acac)(CO)2* is bound differently on the clean face (Ir to 5 Ir; C to 1 Ir (×3); O to 1 Ir), so the two faces' values are of unlike states."], "run_times": ["a search for a fragment's layers with the learned potential PET-MAD (163 atoms): 7,019 s on 16 vCPUs (AMD EPYC).", "anneals by molecular dynamics, and relaxations with a learned potential, and not DFT (124 atoms): 29 s on one shared H100.", "relaxations with a learned potential, and not DFT, 2 runs (124 to 143 atoms): 1 to 61 s each on one shared H100.", "rev-vdW-DF2 relaxation of a slab in our DFT code, 8 runs (124 to 143 atoms): 175 to 4,305 s each on 16 vCPUs (AMD EPYC, Intel Xeon).", "rev-vdW-DF2 single point on a slab in our DFT code, with a search for lower electronic states, 3 runs (124 to 143 atoms): 92 to 1,238 s each on 16 vCPUs (AMD EPYC, Intel Xeon).", "a search for a fragment's poses with the learned potential PET-MAD (143 atoms): 3,828 s on 16 vCPUs (Intel Xeon).", "r²SCAN+rVV10 single point on a slab in our DFT code, with a search for lower electronic states, 2 runs (124 to 143 atoms): 242 to 532 s each on 16 vCPUs (AMD EPYC, Intel Xeon).", "optB88-vdW single point on a slab in our DFT code, with a search for lower electronic states, 2 runs (124 to 143 atoms): 100 to 117 s each on 16 vCPUs (AMD EPYC).", "RPBE single point on a slab in our DFT code, with a search for lower electronic states, 2 runs (124 to 143 atoms): 61 to 136 s each on 16 vCPUs (AMD EPYC, Intel Xeon).", "rev-vdW-DF2 force constants of an adsorbate by finite differences in our DFT code, 4 runs (143 atoms): 1,054 to 1,958 s each on 16 vCPUs (AMD EPYC, Intel Xeon)."]}